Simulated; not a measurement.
{"formula": "BaYF5", "space_group": "P4/mmm", "property": "spin–orbit splittings at the band edges", "method": {"name": "r²SCAN with spin–orbit coupling", "program": "dft", "known_error": "In our tests on 11 semiconductors with no atom heavier than tellurium, r²SCAN's split-off energies were typically 5% under the measured ones (in Carrier and Wei, arXiv:cond-mat/0403409), while its gaps are usually too narrow, and its spin splittings have had only one test against measurement (Sakano et al., arXiv:1205.3005)."}, "notes": ["The bands, and so the gap, were made self-consistent with spin–orbit coupling, with no atom moved.", "The crystal has an inversion, which with time reversal keeps every level twofold, so no band's spins are split.", "The remaining notes are on the crystal's structure and ground state.", "The gap of a halide in r²SCAN is typically 25 to 35% too narrow, by our tests."], "values": {"r²SCAN_gap_without_the_coupling_eV": 7.38, "r²SCAN_gap_with_the_coupling_eV": 7.38, "valence_top_at": "Γ", "conduction_bottom_at": "Γ", "valence_split_off_energy_eV": 0.15, "valence_spin_splitting_meV": 0, "valence_spin_splitting_coefficient_α_eV_Å": 0, "conduction_spin_splitting_meV": 0, "conduction_spin_splitting_coefficient_α_eV_Å": 0}, "structure": {"cell": {"a": 3.859, "c": 6.629}, "sites": [["Ba", "1a", 0, 0, 0], ["Y", "1d", 0.5, 0.5, 0.5], ["F", "1c", 0.5, 0.5, 0], ["F", "4i", 0, 0.5, 0.3132]], "relaxed_in": "r²SCAN", "starting_structure": "a calculated one from the Alexandria database"}, "ground_state": {"method": "r²SCAN", "program": "dft", "energy_above_hull_meV_per_atom": 31, "magnetic_order": "none"}, "notes_on_the_results": {"notes": ["Without the coupling, the valence edge at Γ has three levels within 254 meV. With it, the second pair of levels there lies 191 meV lower than the first, and the third 319 meV lower. That fits one threefold level which the crystal field has split, with a split-off energy of 153 meV, though the levels' orbitals weren't examined.", "Without the coupling, the conduction edge isn't a threefold level that lies clear of the other bands, so it gets no split-off energy.", "The remaining notes are on the crystal's structure and ground state.", "Another structure of this formula, one from the Materials Project in space group C2/c, lies 23 meV per atom below the crystal."]}, "run_times": {"this_property": ["r²SCAN+SOC single point with band energies (7 atoms, 100 k-points, with a search for the band edges over many further k-points): 5 s on 16 vCPUs (AMD EPYC)."]}}